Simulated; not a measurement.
{"formula": "ZnInBi", "space_group": "F-43m", "property": "optical response and colour of a metal", "method": {"name": "r²SCAN+rVV10", "program": "dft", "known_error": "In our tests on 21 metals, its reflectance near 633 nm missed the measured one by 4 percentage points in the median, but by 19 to 28 in copper, TiN and AuAl₂, and in an earlier test by 38 in VN."}, "notes": ["The spectrum is that of independent particles, without local fields or spin–orbit coupling. The free electrons' damping isn't calculated, but taken as 0.1 eV. The transitions between bands are smeared by 0.1 eV, and their lifetimes, which would smooth peaks and dips, are left out.", "A reflectance is a flat surface's at normal incidence, and the colour is that of its mirror reflection in daylight. They and ε are means over polarisations. The film is free-standing and has that mean ε, and the sunlight is AM1.5G. The sphere is far smaller than the wavelength, and a value for a range is a mean over photon energy. The dip is the lowest clear local minimum from 390 to 750 nm, and its place is only rough.", "The lowest plasmon is taken as the first energy at which ε₁ rises through zero with an ε₂ under 2, or under 5 if that zero is sharp. The strongest peak of energy loss can lie far higher. Over 8 eV ε₁ often grazes zero, so the plasmon can be many eV wide, and another zero could have counted. Its energy hasn't been tested against measurement."], "caution": "The crystal's structure or ground state is in some doubt; see the notes after the results.", "values": {"unscreened_plasma_energy_of_free_electrons_eV": 2.77, "lowest_plasmon_eV": 11.7, "interband_onset_eV": null, "reflectance_percent": {"450 nm": 64, "550 nm": 76, "633 nm": 70, "650 nm": 70}, "permittivity_at_633_nm": {"ε1": -15, "ε2": 23}, "dip_in_reflectance": {"wavelength_nm": 420, "reflectance_percent": 61}, "interband_ε2": {"0.5 eV": 448, "0.75 eV": 169, "1 eV": 77, "1.25 eV": 34, "1.5 eV": 18, "2 eV": 24, "3 eV": 14, "5 eV": 3.6}, "plasmonic_quality_−ε1/ε2_at_633_nm": 0.64, "colour_CIELAB": {"L*": 89, "a*": -6, "b*": 8, "C*": 10}, "sunlight_absorbed_by_an_opaque_piece_percent": 21, "daylight_through_a_10_nm_film_percent": 19, "absorption_of_a_small_sphere_in_water_um2_per_um3": {"400 to 700 nm": 13, "700 to 1350 nm": 2.0}, "mean_interband_ε2_from_800_to_2500_nm": 117}, "structure": {"cell": {"a": 6.797}, "sites": [["Zn", "4a", 0, 0, 0], ["In", "4c", 0.25, 0.25, 0.25], ["Bi", "4d", 0.75, 0.75, 0.75]], "relaxed_in": "r²SCAN+rVV10", "starting_structure": "a calculated one from the Alexandria database"}, "ground_state": {"method": "r²SCAN+rVV10", "program": "dft", "energy_above_hull_meV_per_atom": 110, "magnetic_order": "none"}, "notes_on_the_results": {"notes": ["The mean ε₁ first rises through zero at 0.11 eV, but with an ε₂ of 331 that is too damped to count as a plasmon. The lowest zero that is sharp, or has little loss, is the plasmon at 11.70 eV.", "Up to 8 eV, the mean ε₂ of the transitions between bands has local peaks of 472 at 0.5 eV and 24 at 2.0 eV. It is already over 1 at 0.3 eV, the lowest energy that is looked at, so no onset is given. A clear window, in which it stays under 1 just above the plasmon, is looked for only where the plasmon lies under 5 eV.", "The absorption of a small sphere of it in water has no strong, clear peak between 0.5 and 5 eV, but rises to 98 μm² per μm³ by 5 eV. The sphere's plasmon needs ε₁ near −3.5 and a small ε₂.", "The remaining notes are on the crystal's structure and ground state.", "The ground state's bands, in r²SCAN+rVV10, touch or overlap only slightly, and that functional can close a real gap."]}, "run_times": {"this_property": ["r²SCAN+rVV10 single point with independent-particle optics (3 atoms, 9×9×9 k-mesh, 43 bands, k·p interpolation between the k-points): 21 s on 4 vCPUs (AMD EPYC)."]}}